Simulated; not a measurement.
{"formula": "BaBe2(BO3)2", "space_group": "Fddd", "property": "electronic permittivity and Born charges", "method": {"name": "HSE06 perturbation theory, with the ions held, on the structure from r²SCAN", "program": "dft", "known_error": "In our tests of HSE06 on 19 crystals without moments, the electronic permittivity was typically 2% from the measured one, and at worst 35% too low."}, "notes": ["The indices and the reflectance, at normal incidence, hold well below the gap and above the vibrations, and the polarisability is by Clausius and Mossotti's relation. A single permittivity is a mean over directions, and the single index and the reflectance follow from the mean electronic permittivity. The principal indices are listed lowest first, and the birefringence is their spread.", "Tensors have x along a and y in the plane of a and b, and a Born tensor is that of the atom at its site's listed position, with a row for each direction of the field. An element's sites are numbered in the structure's order.", "The structure's stability wasn't tested in HSE06.", "The remaining notes are on the crystal's structure and ground state.", "The gap in r²SCAN is typically 20 to 30% too narrow, by our tests."], "values": {"electronic_permittivity": 2.76, "refractive_index": 1.66, "principal_refractive_indices": [1.611, 1.685, 1.686], "birefringence": 0.075, "reflectance_below_the_gap": 0.062, "electronic_polarisability_Å3_per_formula_unit": 10.6, "electronic_permittivity_tensor": [[2.6, 0, 0], [0, 2.84, 0], [0, 0, 2.84]], "born_charges_e": [{"site": "Ba", "mean": 2.7, "tensor": [[2.62, 0, 0], [0, 2.74, 0], [0, 0, 2.74]]}, {"site": "Be", "mean": 1.89, "tensor": [[1.83, -0.13, 0], [-0.03, 1.71, 0], [0, 0, 2.13]]}, {"site": "B", "mean": 2.1, "tensor": [[0.88, 0, 0.5], [0, 2.76, 0], [0.53, 0, 2.65]]}, {"site": "O1", "mean": -1.77, "tensor": [[-1.05, 0, -0.07], [0, -2.67, 0], [-0.1, 0, -1.59]]}, {"site": "O2", "mean": -1.78, "tensor": [[-1.49, -0.01, -0.3], [-0.06, -1.58, -0.31], [-0.3, -0.22, -2.28]]}]}, "structure": {"origin_choice": 2, "cell": {"a": 6.289, "b": 11.735, "c": 12.999}, "sites": [["Ba", "8a", 0.125, 0.125, 0.125], ["Be", "16g", 0.125, 0.125, 0.5326], ["B", "16f", 0.125, 0.4102, 0.125], ["O", "16f", 0.125, 0.5273, 0.125], ["O", "32h", 0.0819, 0.3521, 0.0361]], "relaxed_in": "r²SCAN", "starting_structure": "a measured one from the Crystallography Open Database"}, "ground_state": {"method": "r²SCAN", "program": "dft", "energy_above_hull_meV_per_atom": 0, "magnetic_order": "none"}, "run_times": {"this_property": ["HSE06 single point (22 atoms, 3×3×3 k-mesh): 13 s on 16 vCPUs (AMD EPYC).", "HSE06 DFPT permittivity and Born charges with their ground state (22 atoms, 3×3×3 k-mesh, further k-points of its own for the field's response): 46 s on 16 vCPUs (AMD EPYC).", "Together these used 16 vCPU-minutes."]}}